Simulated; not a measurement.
{"material": "amorphous La₉₅Hf₅ oxide", "family": "amorphous high-κ oxides", "design": {"base": "La", "second": "Hf", "second_percent": 5, "third": null, "third_percent": 0, "fourth": null, "fourth_percent": 0, "nitrogen": 0}, "nominal_atomic_percent": {"Hf": 1.98, "La": 37.62, "O": 60.4}, "method": "The learned potential PET-MAD-S 1.6 cooled 6 melts of about 101 atoms (starting temperature 3400 to 4300 K) at 74 to 270 K/ps, with its pressure corrected to DFT's, to 45% of their starting temperature, and then to 300 K in a few ps. r²SCAN+rVV10 then relaxed each glass's atoms and volume at 0 K. Springs kept the hot anions from pairing. So fast a quench leaves more disorder than a real glass has, and the composition may really crystallise or unmix. VASP then calculated the cells in r²SCAN+rVV10 at one k-point, without spin. A cell counts as relaxed if no force is over 0.15 eV/Å. A learned potential proposes how the ions follow a strain or a field, and directions in which it slides are pinned. That can leave one cell's modulus a fifth too high. The moduli are Voigt's averages, an upper bound. Neighbours are counted within 1.32 times the cation's usual distance to its three nearest anions, and their means are over the cations. The mean bond length averages each kind of bond's median. The formation energy is from the elements' crystals and molecules, whose runs had their own cutoff and k-meshes, with no correction. The electrons' responses are plain r²SCAN's. The spectrum is of independent electrons on a finer mesh, with the empty bands raised by HSE06's shift. Tauc's line is fitted where α is 30,000 to 200,000 per cm, and no gap is given where it ends well below the cells' lowest transitions. The index is at 633 nm, from ε∞ in a finite field, with that spectrum's dispersion.", "check_against_measurements": {"summary": "Against measurements on dense films and bulk glasses of oxides and oxynitrides, this method's mean error, and its root-mean-square error in a change, were: density 1% low and 5% (45 cases); Young's modulus 18% low and 21% (29 cases); index 1% high and 3% (34 cases); dielectric constant κ 3% low and 37% (76 cases); Tauc gap 13% low and 23% (31 cases, and 1 with no value). Over amorphous materials of all sorts, they were 1% high and 2% for 50 bond lengths, and 1% high and 13% for 53 coordination numbers. No formation energy or thermal conductivity was compared.", "properties": {"density": {"bar": "met", "least_change_taken_as_resolved": "12%"}, "Young's modulus": {"bar": "missed, with an error in a change of 21% (23% among films), against a bar of 11% and 64% for predicting no change", "least_change_taken_as_resolved": "26%"}, "refractive index": {"bar": "missed, with an error in a change of 4.1% among films, against a bar of 3.5% and 19% for predicting no change", "least_change_taken_as_resolved": "7%"}, "dielectric constant κ": {"bar": "missed, with an error in a change of 37% (45% among films), against a bar of 15% and 90% for predicting no change", "least_change_taken_as_resolved": "57%"}, "Tauc gap": {"bar": "missed, with an error in a change of 23%, against a bar of 9% and 39% for predicting no change", "least_change_taken_as_resolved": "26%"}, "mean bond length": {"bar": "missed, with an error in a change of 2.7% among films, against a bar of 2% and 22% for predicting no change", "least_change_taken_as_resolved": "4%"}, "mean coordination number": {"bar": "missed, with an error in a change of 13% (15% among films), against a bar of 10% and 69% for predicting no change", "least_change_taken_as_resolved": "17%"}}}, "known_limit": "In the comparison with measurements, five of nine films with much La or Zr had a calculated κ of 1.6 to 1.8 times the measured one, though two of LaLuO₃ had a third too little. So a rise in κ that comes from adding either may not be real.", "density_g_per_cm3": {"mean": 6.369, "standard_error": 0.057, "cells": 6}, "youngs_modulus_gpa": {"mean": 74.446, "standard_error": 2.441, "cells": 6}, "refractive_index": {"mean": 2.1, "standard_error": 0.007, "cells": 4}, "static_dielectric_constant": {"mean": 29.281, "standard_error": 1.506, "cells": 4}, "tauc_gap_ev": {"mean": 4.843, "standard_error": 0.069, "cells": 4}, "mean_coordination": {"mean": 6.325, "standard_error": 0.057, "cells": 6}, "mean_bond_length_angstrom": {"mean": 2.436, "standard_error": 0.003, "cells": 6}, "formation_energy_ev_per_atom": {"mean": -3.655, "standard_error": 0.003, "cells": 6}, "reuss_lower_bound_on_youngs_modulus_gpa": 64.698, "neighbours": {"Hf": {"O": {"number": 5.75, "median_distance_angstrom": 2.081}}, "La": {"O": {"number": 6.355, "median_distance_angstrom": 2.453}}, "O": {"Hf": {"number": 0.189, "median_distance_angstrom": 2.081}, "La": {"number": 3.959, "median_distance_angstrom": 2.453}}}, "spectrum": {"note": "Near and below the gap it includes the defect states that so fast a quench leaves.", "photon_energy_ev": [3.8, 4.3, 4.8, 5.3, 5.8, 6.3, 6.8, 7.3, 7.8], "epsilon_2": [0.0, 0.0, 0.028, 0.304, 1.081, 2.457, 4.516, 5.669, 5.194]}, "notes_on_the_results": {"remarks": ["1 of the 6 melts showed Bragg peaks at first, and ended amorphous only when cooled again, faster.", "HSE06's highest filled and lowest empty levels at Γ, which may be a defect's, lie 4.50, 4.72, 4.73, 4.81 eV apart in the cells. It puts the six levels on each side of the gap 1.06 eV further apart, on average, than r²SCAN does.", "Tauc's line is fitted to the cells' mean r²SCAN spectrum of independent electrons, raised by that much, where α is 30,000 to 200,000 cm⁻¹. α first reaches 10,000 cm⁻¹ at 5.00 eV and 100,000 cm⁻¹ at 5.75 eV.", "The cells' own indices are 2.098, 2.084, 2.120, 2.098, and those cells' mean density is 6.435 g/cm³."]}, "run_times": ["melt and quench on the learned potential PET-MAD-S 1.6 (with VASP's single points, to correct its pressure), 6 runs (101 atoms): 9,635 to 20,998 s each on 4 vCPUs (AMD EPYC).", "r²SCAN+rVV10 relaxation in VASP, 6 runs (101 atoms): 928 to 5,171 s each on 16 vCPUs (AMD EPYC, Intel Xeon).", "r²SCAN response to a field in VASP, 4 runs (101 atoms): 2,495 to 6,378 s each on 16 vCPUs (AMD EPYC, Intel Xeon).", "r²SCAN+rVV10 force constants in VASP, 4 runs (101 atoms): 1,561 to 2,399 s each on 16 vCPUs (AMD EPYC, Intel Xeon).", "r²SCAN+rVV10 elastic constants in VASP, 6 runs (101 atoms): 4,560 to 8,221 s each on 16 vCPUs (AMD EPYC, Intel Xeon).", "HSE06 levels in VASP, 4 runs (101 atoms): 421 to 763 s each on 16 vCPUs (AMD EPYC, Intel Xeon).", "r²SCAN optical spectrum in VASP, 4 runs (101 atoms): 1,400 to 2,163 s each on 16 vCPUs (AMD EPYC, Intel Xeon).", "r²SCAN response to a field in VASP (again, by damped steps, as the Born charges had missed their sum rule) (101 atoms): 6,079 s on 16 vCPUs (AMD EPYC)."]}